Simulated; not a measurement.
{"formula": "Si3N4", "space_group": "P6_3/m", "property": "a dopant's or impurity's charge states, levels and formation energy", "of": {"defect": "Br on N's site", "site": ["N", "2c", "1/3", "2/3", 0.25]}, "series": ["Guests on N's site in Si3N4 (P6_3/m)", "Br on N's site in different crystals"], "results": {"r²SCAN": {"method": {"name": "r²SCAN supercell at one k-point, searched from several starting structures in PBEsol, corrected for its size, and set against HSE06's band edges, with the energies of the states that are stable or nearly so from a larger supercell of 168 atoms", "program": "VASP 6.6.1 for the supercells and the alignment of the band edges, and our DFT code for the host's permittivities, gap in HSE06 and competing phases, with our own scripts for the search, the relaxations and the size correction", "known_error": "As it's run here, against 16 measured levels of s and p elements on a site (12 in Si or Ge), this method was 0.09 eV off on average, or 7% of the gap (34% at worst), where guessing mid-gap is 31% off. That passed our mark. It gave no value for 2 more. The tests of the method as it's run here weren't blind: the calculation, and our rules for which values count, were refined after results on those cases had been seen, though nothing was fitted to them. Formation energies were checked only for 8 interstitial 3d metals in Si, and were 0.43 eV (16%) from measured ones on average, and mostly too low.", "formation_energies": "They are VASP's, all lowered by 0.14 eV, which is our DFT code's difference from it on single points at a charge of +1, each with its own elements. That is because VASP's PAW files here are lighter."}, "values": {"host_band_gap_in_HSE06_eV": 5.77, "stable_charges": [2, 1, 0], "further_charges_may_be_stable": true, "transition_levels": [{"charges": "+2/+1", "above_valence_band_eV": 2.39, "below_conduction_band_eV": 3.38}, {"charges": "+1/0", "above_valence_band_eV": 3.16, "below_conduction_band_eV": 2.61}], "formation_energy_with_fermi_level_at_valence_band_top_eV": {"+2": 1.13, "+1": 3.52, "0": 6.68}, "formation_energy_with_fermi_level_in_mid_gap_eV": 6.4, "growth_for_these_energies": {"favours_the_defect": "most", "chemical_potentials_from_elements_at_0_K_eV": {"Br": -1.15, "N": -2.23}, "in_equilibrium_with": ["elemental Si", "solid SiBr₄ from the Materials Project"]}, "unpaired_electrons": {"+2": 0, "+1": 1, "0": 0}, "capture_of_a_carrier": {"charge_before": 0, "captures": "hole", "zero_phonon_line_eV": 3.16, "relaxation_energy_eV": 1.06, "mean_phonon_energy_meV": 74, "huang_rhys_factor": 14.3, "classical_barrier_to_nonradiative_capture_eV": 1.04, "emission_peak_if_radiative_eV": 2.1, "emission_width_at_300_K_eV": 0.7}}, "bader_charges": {"method": "Bader's partition of r²SCAN's density in our DFT code, on VASP's structures and spins, in units of e. They are usually much smaller than formal charges.", "by_the_cell's_charge": {"+2": {"guest": -0.83, "atom_that_it_replaces": -2.41, "nearest_neighbours": [{"element": "Si", "count": 3, "mean_charge": 3.14, "in_the_perfect_crystal": 3.22}]}, "+1": {"guest": -0.8, "atom_that_it_replaces": -2.41, "nearest_neighbours": [{"element": "Si", "count": 2, "mean_charge": 3.15, "in_the_perfect_crystal": 3.22}]}, "0": {"guest": -0.79, "atom_that_it_replaces": -2.41, "nearest_neighbours": [{"element": "Si", "count": 2, "mean_charge": 3.14, "in_the_perfect_crystal": 3.22}, {"element": "N", "count": 1, "mean_charge": -2.4, "in_the_perfect_crystal": -2.41}]}}}, "second_code": {"method": "Our DFT code repeated the stable states in r²SCAN as single points on VASP's structures and spins, with its own PAW files and its own energies of the elements. It then searched each for a lower electronic state, with the spin free and the atoms held. The structures, the band edges, any change in a larger supercell and any hydrogen-like estimate are taken from the first calculation, so those aren't checked.", "levels_above_valence_band": {"(+2/+1)": {"VASP_eV": 2.39, "dft_eV": 2.42, "difference_as_percent_of_the_gap": 0.5}, "(+1/0)": {"VASP_eV": 3.16, "dft_eV": 3.17, "difference_as_percent_of_the_gap": 0.1}}, "formation_energy_from_the_elements_in_mid_gap": {"VASP_eV": 7.63, "dft_eV": 7.49, "difference_as_percent": -1.8}, "search_by_charge": {"+2": "It found no state more than 0.05 eV lower.", "+1": "It found no state more than 0.05 eV lower.", "0": "It found no state more than 0.05 eV lower."}}, "g0w0": {"method": "Our DFT code ran G₀W₀ from r²SCAN, without spin–orbit coupling, on the host's own cell, with a k-mesh of 5×2×2, and on the defect's closed shells, with the supercell's 84 sites and one k-point. A closed shell's quasiparticle gives the level with the atoms held, and our own code corrects that for the cell's size, taking its charge as a point. VASP's energy of the relaxation that follows is added where an electron leaves, and subtracted where one arrives. A level that takes several electrons at once is the mean of its steps. These levels weren't converged in the cell's size or checked against measurements, and a d or f level can depend strongly on the functional from which G₀W₀ starts.", "host's_gap_eV": 6.63, "levels": {"(+2/+1)": {"r²SCAN's_level_as_percent_of_HSE06's_gap": 41, "G₀W₀'s_level_above_its_valence_band_eV": 2.9, "as_percent_of_its_gap": 44, "steps": [{"from_charge": 2, "to_charge": 1, "G₀W₀'s_level_with_the_atoms_held_eV": 5.27, "r²SCAN's_relaxation_energy_eV": 2.36, "change_in_a_larger_supercell_eV": -0.02}]}, "(+1/0)": {"r²SCAN's_level_as_percent_of_HSE06's_gap": 55, "G₀W₀'s_level_above_its_valence_band_eV": 3.26, "as_percent_of_its_gap": 49, "steps": [{"from_charge": 0, "to_charge": 1, "G₀W₀'s_level_with_the_atoms_held_eV": 2.2, "r²SCAN's_relaxation_energy_eV": 1.06}]}}}}, "HSE06": {"method": {"name": "HSE06 supercell at one k-point, with the atoms relaxed from where r²SCAN left them after a search in PBEsol, and corrected for its size, with r²SCAN's changes of energy in a larger supercell of 168 atoms", "program": "Our DFT code, after the semilocal runs in VASP 6.6.1, with our own scripts for the search, the relaxations and the size correction", "known_error": "As it's run here, against 18 measured levels of s and p elements on a site (13 in Si or Ge), this method was 0.08 eV off on average, or 9% of the gap (36% at worst), and mostly too high, where guessing mid-gap is 32% off. That passed our mark. The tests of the method as it's run here weren't blind: the calculation, and our rules for which values count, were refined after results on those cases had been seen, though nothing was fitted to them."}, "values": {"host_band_gap_eV": 5.77, "stable_charges": [2, 1, 0], "further_charges_may_be_stable": true, "transition_levels": [{"charges": "+2/+1", "above_valence_band_eV": 2.44, "below_conduction_band_eV": 3.33}, {"charges": "+1/0", "above_valence_band_eV": 3.02, "below_conduction_band_eV": 2.75}], "capture_of_a_carrier": {"charge_before": 0, "captures": "hole", "zero_phonon_line_eV": 3.02, "relaxation_energy_eV": 1.13, "mean_phonon_energy_meV": 74, "huang_rhys_factor": 15.2, "classical_barrier_to_nonradiative_capture_eV": 0.79, "emission_peak_if_radiative_eV": 1.89, "emission_width_at_300_K_eV": 0.72}}}, "DD-RSH-CAM": {"method": {"name": "DD-RSH-CAM supercell at one k-point, with the atoms relaxed from where r²SCAN left them after a search in PBEsol, and corrected for its size, with r²SCAN's changes of energy in a larger supercell of 168 atoms", "program": "Our DFT code, after the semilocal runs in VASP 6.6.1, with our own scripts for the search, the relaxations and the size correction", "known_error": "As it's run here, against 16 measured levels of s and p elements on a site (13 in Si or Ge), this method was 0.10 eV off on average, or 10% of the gap (42% at worst), and mostly too high, where guessing mid-gap is 31% off. That passed our mark. It gave no value for 2 more. The tests of the method as it's run here weren't blind: the calculation, and our rules for which values count, were refined after results on those cases had been seen, though nothing was fitted to them."}, "values": {"host_band_gap_eV": 6.87, "stable_charges": [2, 1, 0], "further_charges_may_be_stable": true, "transition_levels": [{"charges": "+2/+1", "above_valence_band_eV": 3.16, "below_conduction_band_eV": 3.71}, {"charges": "+1/0", "above_valence_band_eV": 3.77, "below_conduction_band_eV": 3.1}]}}}, "agreement": "The functionals r²SCAN, HSE06 and DD-RSH-CAM agree that this defect can turn positive (a donor level), and that it is stable at a charge of +2, +1 and 0. A level counts here however deep it is, and needn't dope the crystal. Further charges may be stable in each. Of the levels that can be compared, (+2/+1) differs most: r²SCAN, HSE06 and DD-RSH-CAM put it 41%, 42% and 46% of the way up their gaps, and differ by 5% of the gap. These results aren't independent: the hybrids start from r²SCAN's structures and spins, or from each other's, and try no other charge, and r²SCAN takes HSE06's band edges.", "formation_energy_from_the_elements_in_mid_gap": {"about": "The guest comes from its element at 0 K, and any atom that it replaces returns to its own, so no compound limits their chemical potentials. The Fermi level is in the middle of HSE06's gap, and each method has its own lowest charge there. The elements have r²SCAN's structures and magnetic orders in each method, but for weak moments and moves worth under 0.05 eV, and any change that r²SCAN found in a larger supercell is added in each. Unless it's noted otherwise, the r²SCAN and rev-vdW-DF2 values are VASP's, shifted by our DFT code's difference from it on single points in r²SCAN. The HSE06 value comes from the same code and supercells as its levels, with no dispersion forces. The rev-vdW-DF2 value comes from single points in VASP on r²SCAN's structures and spins, at each charge within 0.5 eV of the lowest in r²SCAN. HSE06's and rev-vdW-DF2's formation energies haven't been checked against measurements. The charge in mid-gap is +1 in r²SCAN, +1 in HSE06, 0 in rev-vdW-DF2.", "r²SCAN": {"program": "VASP, shifted towards our DFT code", "charge": 1, "energy_eV": 7.49}, "HSE06": {"program": "our DFT code", "charge": 1, "energy_eV": 7.41, "by_charge_with_fermi_level_at_valence_band_top_eV": {"+2": 2.09, "+1": 4.52, "0": 7.54}}, "rev-vdW-DF2": {"program": "VASP, shifted towards our DFT code", "charge": 0, "energy_eV": 7.2}, "agreement": {"on_the_sign": "they agree", "spread_eV": 0.29, "spread_as_percent_of_the_mean_size": 4}}, "explaining_quantities": {"about": "These are for the first supercell, and the charges that came out stable, except those whose energy is only an estimate. Each functional relaxes from the last one's structure, and stops once it's predicted to gain under 8 meV more (16 in r²SCAN, after its first step), so distances may be a few hundredths of an Å off its own minimum, or still the last one's. One k-point can split bonds that should be equal, by as much as 6% for a soft centre in a narrow gap, and so a splitting of that size doesn't show a real distortion. A guest's move off its site may be false too. Orbitals are Kohn–Sham ones at the supercell's one k-point, which misses the band edges, and count from that functional's own valence-band top with no correction for the cell's charge, so they aren't transition levels. The nearest atoms needn't all be bonded.", "host_band_edges_on_r²SCAN's_structure_with_the_mean_potentials_aligned": {"r²SCAN": {"valence_band_top_eV": 0.0, "conduction_band_bottom_eV": 4.98}, "HSE06": {"valence_band_top_eV": -0.69, "conduction_band_bottom_eV": 5.08}}, "host_static_permittivity_in_r²SCAN_principal_values": [7.8, 7.8, 7.8], "r²SCAN": {"moments_and_shares": "within VASP's atomic spheres", "nearest_atoms_of_the_replaced_atom_Å": {"Si": [1.73, 1.73, 1.73]}, "by_charge": {"+2": {"no_atom_moved_in_this_functional": true, "nearest_atoms_Å": {"Si": [2.3, 2.31, 2.31], "N": [2.85, 2.86]}, "guest_off_its_site_Å": 0.01, "largest_move_of_a_host_atom_Å": 0.58, "the_cell's_moment_μB": 0, "highest_filled_orbital": {"eV": -0.36, "percent_on_the_guest": 5}, "lowest_empty_orbital": {"eV": 4.54, "percent_on_the_guest": 1}}, "+1": {"nearest_atoms_Å": {"Si": [2.22, 2.23], "N": [2.78]}, "guest_off_its_site_Å": 0.16, "largest_move_of_a_host_atom_Å": 1.35, "the_cell's_moment_μB": 1, "moment_on_the_guest_μB": 0.0, "highest_filled_orbital": {"eV": 1.43, "percent_on_the_guest": 0}, "lowest_empty_orbital": {"eV": 3.69, "percent_on_the_guest": 0}}, "0": {"nearest_atoms_Å": {"Si": [2.23, 2.24], "N": [2.7]}, "guest_off_its_site_Å": 0.24, "largest_move_of_a_host_atom_Å": 1.63, "the_cell's_moment_μB": 0, "highest_filled_orbital": {"eV": 2.06, "percent_on_the_guest": 0}, "lowest_empty_orbital": {"eV": 5.08, "percent_on_the_guest": 2}}}}, "HSE06": {"moments_and_shares": "Hirshfeld's and Voronoi's, in our DFT code", "nearest_atoms_of_the_replaced_atom_Å": {"Si": [1.73, 1.73, 1.73]}, "by_charge": {"+2": {"nearest_atoms_Å": {"Si": [2.3, 2.3, 2.3], "N": [2.85, 2.86]}, "guest_off_its_site_Å": 0.01, "largest_move_of_a_host_atom_Å": 0.57, "the_cell's_moment_μB": 0, "highest_filled_orbital": {"eV": -0.38, "percent_on_the_guest": 5}, "lowest_empty_orbital": {"eV": 5.48, "percent_on_the_guest": 1}}, "+1": {"nearest_atoms_Å": {"Si": [2.23, 2.24], "N": [2.76]}, "guest_off_its_site_Å": 0.18, "largest_move_of_a_host_atom_Å": 1.35, "the_cell's_moment_μB": 1, "moment_on_the_guest_μB": 0.0, "highest_filled_orbital": {"eV": 1.64, "percent_on_the_guest": 0}, "lowest_empty_orbital": {"eV": 4.41, "percent_on_the_guest": 0}}, "0": {"nearest_atoms_Å": {"Si": [2.22, 2.23], "N": [2.7]}, "guest_off_its_site_Å": 0.23, "largest_move_of_a_host_atom_Å": 1.64, "the_cell's_moment_μB": 0, "highest_filled_orbital": {"eV": 2.22, "percent_on_the_guest": 0}, "lowest_empty_orbital": {"eV": 5.92, "percent_on_the_guest": 1}}}}, "DD-RSH-CAM": {"moments_and_shares": "Hirshfeld's and Voronoi's, in our DFT code", "nearest_atoms_of_the_replaced_atom_Å": {"Si": [1.73, 1.73, 1.73]}, "by_charge": {"+2": {"nearest_atoms_Å": {"Si": [2.3, 2.3, 2.3], "N": [2.85, 2.86]}, "guest_off_its_site_Å": 0.01, "largest_move_of_a_host_atom_Å": 0.58, "the_cell's_moment_μB": 0, "highest_filled_orbital": {"eV": -0.39, "percent_on_the_guest": 6}, "lowest_empty_orbital": {"eV": 6.58, "percent_on_the_guest": 1}}, "+1": {"nearest_atoms_Å": {"Si": [2.23, 2.24], "N": [2.79]}, "guest_off_its_site_Å": 0.16, "largest_move_of_a_host_atom_Å": 1.33, "the_cell's_moment_μB": 1, "moment_on_the_guest_μB": 0.0, "highest_filled_orbital": {"eV": 1.86, "percent_on_the_guest": 0}, "lowest_empty_orbital": {"eV": 5.63, "percent_on_the_guest": 0}}, "0": {"nearest_atoms_Å": {"Si": [2.22, 2.22], "N": [2.73]}, "guest_off_its_site_Å": 0.21, "largest_move_of_a_host_atom_Å": 1.61, "the_cell's_moment_μB": 0, "highest_filled_orbital": {"eV": 2.55, "percent_on_the_guest": 0}, "lowest_empty_orbital": {"eV": 7.01, "percent_on_the_guest": 1}}}}}, "structure": {"host": {"relaxed_in": "r²SCAN", "relaxed_by": "our DFT code", "cell": {"a": 7.606, "c": 2.906}, "sites": [["Si", "6h", 0.1754, 0.406, 0.25], ["N", "2c", "1/3", "2/3", 0.25], ["N", "6h", 0.3303, 0.2991, 0.25]], "starting_structure": "a measured one from the Crystallography Open Database"}, "defect_in_r²SCAN": {"supercell_vectors_Å": [[3.803, -6.587, 5.812], [-7.606, 0.0, 5.812], [-3.803, -6.587, -5.812]], "the_16_nearest_atoms_from_the_guest_by_charge_Å": {"+2": [["Si", -1.86, 1.35, -0.01], ["Si", -0.24, -2.29, -0.01], ["Si", 2.11, 0.94, -0.01], ["N", 0.0, 0.0, -2.85], ["N", 0.0, 0.0, 2.86], ["N", 1.41, -2.55, -0.01], ["N", 1.5, 2.5, -0.01], ["N", -2.92, 0.05, -0.01], ["N", 2.56, 0.3, 1.48], ["N", -1.53, 2.07, 1.48], ["N", -1.02, -2.36, 1.48], ["N", -1.03, -2.36, -1.5], ["N", 2.56, 0.29, -1.5], ["N", -1.53, 2.07, -1.5], ["Si", 1.6, 0.67, 2.89], ["Si", -0.22, -1.72, 2.89]], "+1": [["Si", -1.7, 1.43, -0.01], ["Si", 1.98, 1.03, -0.01], ["N", 1.48, -2.36, -0.01], ["N", 0.03, 0.14, -2.86], ["N", 0.03, 0.13, 2.87], ["N", -0.95, -2.3, 1.47], ["N", -2.89, 0.24, -0.01], ["N", -0.96, -2.31, -1.48], ["Si", -0.18, -2.91, -0.01], ["N", 2.57, 0.46, 1.47], ["N", 2.57, 0.45, -1.49], ["N", 1.5, 2.64, -0.01], ["N", -1.47, 2.21, 1.47], ["N", -1.46, 2.21, -1.49], ["Si", -0.17, -1.61, 2.85], ["Si", -0.16, -1.61, -2.86]], "0": [["Si", -1.66, 1.49, -0.01], ["Si", 1.96, 1.09, -0.01], ["N", 1.53, -2.22, -0.01], ["N", -0.94, -2.23, 1.45], ["N", -0.94, -2.24, -1.46], ["N", 0.04, 0.2, -2.86], ["N", 0.03, 0.2, 2.87], ["N", -2.88, 0.32, -0.01], ["N", 2.58, 0.54, 1.47], ["N", 2.58, 0.53, -1.48], ["N", -1.46, 2.28, 1.47], ["N", -1.44, 2.28, -1.49], ["N", 1.5, 2.71, -0.01], ["Si", -0.08, -3.11, 0.0], ["Si", -0.17, -1.55, 2.82], ["Si", -0.16, -1.55, -2.83]]}}}, "notes": {"on all the methods": ["Charges from +2 to 0 were calculated, in a supercell of 84 atoms whose images lie 9.6 Å apart. There, at one mean-value k-point, away from Γ, VASP relaxed 64 defect structures with PBEsol, and then, with r²SCAN, the best at each charge that the defect held. A relaxation stops, often at its first step in the second functional, once it is predicted to gain under 4 meV more in the first or 8 meV in the second (16 after its first step), and that gain is counted. One that runs out of steps may have up to 50 meV left. The size correction (after Kumagai and Oba) uses a static permittivity of 7.7 to 7.8 by axis. Of the structures in PBEsol, 20 began from random distortions on the reported site, at charges of +2, +1 and 0. Where PBEsol left other forms near the best there, the lowest few were relaxed in r²SCAN too. Last, three in PBEsol began from the best structure of a nearby charge. That stage found no clearly lower state that is counted. Each of two sites of N had its own search through the charges. The numbers here are for the site N1, on which the defect costs least in r²SCAN, to within 0.05 eV, at a charge of 0.", "No run was made at a negative charge, since the search stops where PBEsol shows no level of the defect's own for more electrons, so such a state isn't ruled out.", "The levels on the other site are only for information, and are from r²SCAN's energies in the first supercell, counted from HSE06's valence-band top. On N2 it costs 0.35 eV more in mid-gap, and has (+2/0) at 2.77 eV; (0/−1) at 3.17 eV; (−1/−2) at 3.80 eV; (−2/−3) at 5.23 eV; (−3/−4) at 5.67 eV.", "Only the nearest neighbours are listed, so longer bonds may be left out.", "An element's sites are numbered in the order in which the structure lists them.", "Every value leaves out spin–orbit coupling, which in r²SCAN hardly changes the host's gap.", "The host was relaxed with its symmetry kept. On a coarser k-mesh that both codes took, VASP's gap with the supercell's PAW files differs from our DFT code's in HSE06 by −0.003 eV (−0.1%), and in DD-RSH-CAM by +0.005 eV (+0.1%).", "DD-RSH-CAM's share of exact exchange comes from the electronic permittivity in r²SCAN, and wasn't made self-consistent. Fitted to the screening in the random-phase approximation on r²SCAN's bands, its inverse range is 1.46 Å⁻¹.", "The search can still miss a lower structure. In 91 settled defects of a random sample, twelve further random starting structures at each charge that they held lowered the least energy at some Fermi level by over 0.1 eV in 11, in r²SCAN's first supercell. The median of those falls was 0.4 eV (17% of the gap), and the largest 1.9 eV. Counting unstable charges too, 27 of 424 states fell by over 0.1 eV. This record's values include no such further random structures.", "To scale any error here, 0.1 eV is 1.7% of this crystal's gap in HSE06. The tests and other runs of ours that the methods' notes cite mostly used earlier builds of the programs."], "on r²SCAN": ["Aligned by the mean electrostatic potential, HSE06's valence-band top lies 0.69 eV below r²SCAN's, and its conduction-band bottom 0.10 eV above r²SCAN's, whose gap is 4.98 eV with the supercell's settings. Unless it is said below, a deep level stays put while those edges move, so its depth changes by that edge's shift.", "With r²SCAN, VASP also relaxed the states that are stable or nearly so in a larger supercell, of 168 atoms whose images lie 13.2 Å apart, and corrected them likewise. That changed their energies by +0.07 eV at +2, +0.05 eV at +1 and +0.05 eV at 0. The results include those changes, while the structures and the relaxation that follows a capture are the first cell's. Any other charge takes the change of the nearest one that was repeated. Counting from the valence-band top, the first cell alone gave (+2/+1) at 2.41 eV; (+1/0) at 3.16 eV.", "At a charge of +2, it has 3 Si at 2.30 Å, where N had 3 Si at 1.73 Å. At a charge of +1, with one unpaired electron and 54% of the atoms' spin on one Si, it has 2 Si at 2.22 Å, where N had 3 Si at 1.73 Å (of which 1 Si is now 2.92 Å away), and one Si atom has moved 1.4 Å away from the defect's site. At a charge of 0, it has 2 Si at 2.24 Å and 1 N at 2.70 Å, where N had 3 Si at 1.73 Å and 1 N at 2.78 Å (of which 1 Si is now 3.11 Å away), and one Si atom has moved 1.6 Å away from the defect's site.", "At a charge of 0 the defect can capture a hole from the valence-band top, which frees 3.16 eV. The atoms then move, by 1.9 amu^½ Å in mass-weighted distance, and give 1.06 eV to phonons, so the emission peaks at 2.10 eV. Of that relaxation, 0.17 eV is the correction for the cell's size, mostly for the ions' polarisation beyond it. The motion and its forces are only those within the cell. By the forces that set off that motion, the phonons' mean energy is 74 meV, and so the Huang–Rhys factor is 14. That makes the band 0.66 eV wide at half its height in the cold, and 0.70 eV at 300 K. The two states' parabolas cross 1.0 eV up, which is the classical barrier to capture without light. Any error in HSE06's gap passes into these energies. Stiff modes rule the phonons' mean energy, so the Huang–Rhys factor is a lower bound. The hole is taken from its band's edge, though by this method it first traps itself in this crystal, by 0.16 eV, which would lower the zero-phonon line by as much. In our tests of an earlier version of this method in GaN, emission peaks were 0.15 to 0.9 eV too low, or 4 to 26% of its gap.", "Br₂ and N₂ are taken as no richer than at 1000 K and 1 bar, and all else is at 0 K.", "The supercell's shape and volume were held, and the strain around this Br reaches its images, so the formation energies may be too high or too low.", "HSE06 often makes so wide a gap too narrow, by a few tenths of an eV or, in the widest, by over 2 eV, so levels may lie further from one edge or both than is given, and one just inside the true gap may be missed. The edges' error also passes into the formation energies of charged states, and of those with a shallow or localised carrier.", "The chemical potentials rest on energies at 0 K in r²SCAN, by our DFT code, of the elements, the host and any competing phases, each relaxed within its symmetry and searched for lower magnetic states in small cells. Those phases were picked from lists of known and predicted crystals by earlier calculations and learned potentials' estimates, so one may have been missed. Unmeasured cells that seem to be only the host with a little of the guest weren't counted.", "The potentials depend on a compound that is made of molecules, and is counted as a solid at 0 K. If it's a gas in a real growth, the defect's cost could differ by an eV or more."], "on HSE06": ["Our DFT code then relaxed the perfect cell and three of the defect's structures in HSE06, on the same lattice. The perfect cell's atoms hardly moved. The valence-band top and the gap of 5.77 eV are HSE06's by our DFT code for the crystal's own cell, whose atoms were relaxed likewise, but on a k-mesh and with its symmetry kept. That hardly changed the gap.", "At each structure's end our DFT code searched for a lower electronic state, with the net spin free. The atoms were held in that search, so it can miss a state that is lower only once they have moved. For the states that count it found none more than 0.03 eV lower.", "With r²SCAN, VASP also relaxed the states that are stable or nearly so in a larger supercell, of 168 atoms whose images lie 13.2 Å apart, and corrected them likewise. That changed their energies by +0.07 eV at +2, +0.05 eV at +1 and +0.05 eV at 0. HSE06 wasn't run in that cell, and its energies at those charges are given the same changes. Any other charge takes the change of the nearest one that was repeated.", "As the Fermi level rises through the gap, the defect's charge goes from +2 to +1, then 0. (+2/+1) lies 2.44 eV above the valence-band top and 3.33 eV below the conduction-band bottom. (+1/0) lies 3.02 eV above the valence-band top and 2.75 eV below the conduction-band bottom. No negative state was found to be stable in the gap.", "Counting from the valence-band top, the study from r²SCAN's energies, in the same gap, has (+2/+1) at 2.39 eV; (+1/0) at 3.16 eV.", "At a charge of +2, it has 3 Si at 2.30 Å, where N had 3 Si at 1.73 Å. At a charge of +1, with one unpaired electron and 53% of the atoms' spin on one Si, it has 2 Si at 2.23 Å, where N had 3 Si at 1.73 Å (of which 1 Si is now 2.90 Å away), and one Si atom has moved 1.4 Å away from the defect's site. At a charge of 0, it has 2 Si at 2.22 Å and 1 N at 2.70 Å, where N had 3 Si at 1.73 Å and 1 N at 2.78 Å (of which 1 Si is now 3.13 Å away), and one Si atom has moved 1.6 Å away from the defect's site.", "The defect's own relaxation in HSE06 gained 0.01 eV at +2, 0.01 eV at +1 and 0.00 eV at 0.", "At a charge of 0 the defect can capture a hole from the valence-band top, which frees 3.02 eV. The atoms then move, by 1.8 amu^½ Å in mass-weighted distance, and give 1.13 eV to phonons, so the emission peaks at 1.89 eV. Of that relaxation, 0.17 eV is the correction for the cell's size, mostly for the ions' polarisation beyond it. The motion and its forces are only those within the cell. By the forces that set off that motion, the phonons' mean energy is 74 meV, and so the Huang–Rhys factor is 15. That makes the band 0.68 eV wide at half its height in the cold, and 0.72 eV at 300 K. The two states' parabolas cross 0.79 eV up, which is the classical barrier to capture without light. Any error in HSE06's gap passes into these energies. Stiff modes rule the phonons' mean energy, so the Huang–Rhys factor is a lower bound. This hybrid's light, as it's calculated here, wasn't checked against measurement.", "HSE06 often makes so wide a gap too narrow, by a few tenths of an eV or, in the widest, by over 2 eV, so levels may lie further from one edge or both than is given, and one just inside the true gap may be missed."], "on DD-RSH-CAM": ["Our DFT code then relaxed the perfect cell and three of the defect's structures in DD-RSH-CAM, on the same lattice. The perfect cell's atoms moved by up to 0.01 Å, which gained 0.00 eV, and the defect's structures were given the same moves beforehand. The valence-band top and the gap of 6.87 eV are DD-RSH-CAM's by our DFT code for the crystal's own cell, whose atoms were relaxed likewise, but on a k-mesh and with its symmetry kept. That hardly changed the gap. DD-RSH-CAM's share of exact exchange falls from 100% at short range to 25% at long range, which is the inverse of the crystal's electronic permittivity, and is half way between at 0.3 Å.", "At each structure's end our DFT code searched for a lower electronic state, with the net spin free. The atoms were held in that search, so it can miss a state that is lower only once they have moved. For the states that count it found none more than 0.03 eV lower.", "With r²SCAN, VASP also relaxed the states that are stable or nearly so in a larger supercell, of 168 atoms whose images lie 13.2 Å apart, and corrected them likewise. That changed their energies by +0.07 eV at +2, +0.05 eV at +1 and +0.05 eV at 0. DD-RSH-CAM wasn't run in that cell, and its energies at those charges are given the same changes. Any other charge takes the change of the nearest one that was repeated.", "As the Fermi level rises through the gap, the defect's charge goes from +2 to +1, then 0. (+2/+1) lies 3.16 eV above the valence-band top and 3.71 eV below the conduction-band bottom. (+1/0) lies 3.77 eV above the valence-band top and 3.10 eV below the conduction-band bottom. No negative state was found to be stable in the gap.", "Counting from the valence-band top, the study from r²SCAN's energies, in HSE06's gap of 5.8 eV, has (+2/+1) at 2.39 eV; (+1/0) at 3.16 eV. That puts (+2/+1) 3.38 eV and (+1/0) 2.61 eV below HSE06's conduction-band bottom.", "At a charge of +2, it has 3 Si at 2.30 Å, where N had 3 Si at 1.73 Å. At a charge of +1, with one unpaired electron and 53% of the atoms' spin on one Si, it has 2 Si at 2.23 Å, where N had 3 Si at 1.73 Å (of which 1 Si is now 2.89 Å away), and one Si atom has moved 1.3 Å away from the defect's site. At a charge of 0, it has 2 Si at 2.22 Å, where N had 3 Si at 1.73 Å (of which 1 Si is now 3.12 Å away), and one Si atom has moved 1.6 Å away from the defect's site.", "The defect's own relaxation in DD-RSH-CAM gained 0.02 eV at +2, 0.01 eV at +1 and 0.01 eV at 0.", "At a charge of +2 the defect can capture an electron from the conduction-band bottom, which frees 3.71 eV. Its luminescence isn't settled, since in one parabola the forces would account for under half of the relaxation within the cell (as where a bond forms or breaks, or more rarely where one k-point sets the two states' unlike orientations apart in energy). The atoms then move, by 4.4 amu^½ Å in mass-weighted distance. Any error in DD-RSH-CAM's gap passes into these energies."]}, "run_times": ["HSE06 single point, with a search for lower states, in our DFT code, 2 runs (84 atoms): 217 to 316 s each on 8 vCPUs (AMD EPYC).", "HSE06 relaxation, with a search for lower states, in our DFT code (84 atoms): 79 s on 8 vCPUs (AMD EPYC).", "HSE06 band edges of the host in our DFT code (14 atoms): 9 s on 16 vCPUs (AMD EPYC).", "HSE06 relaxation of the host's own cell in our DFT code (14 atoms): 15 s on 8 vCPUs (AMD EPYC).", "HSE06 band edges of the host in our DFT code (14 atoms): 36 s on 8 vCPUs (Intel Xeon).", "HSE06 relaxation, with a search for lower states, in our DFT code (84 atoms): 20 s on one H100.", "HSE06 relaxation, with a search for lower states, in our DFT code, 2 runs (84 atoms): 16 to 18 s each on one H200.", "DD-RSH-CAM single point, with a search for lower states, in our DFT code, 2 runs (84 atoms): 264 to 1,018 s each on 8 vCPUs (AMD EPYC).", "DD-RSH-CAM relaxation, with a search for lower states, in our DFT code, 2 runs (84 atoms): 142 to 458 s each on 8 vCPUs (AMD EPYC, Intel Xeon).", "DD-RSH-CAM band edges of the host in our DFT code (14 atoms): 12 s on 16 vCPUs (AMD EPYC).", "DD-RSH-CAM relaxation of the host's own cell in our DFT code (14 atoms): 55 s on 8 vCPUs (Intel Xeon).", "DD-RSH-CAM band edges of the host in our DFT code (14 atoms): 49 s on 8 vCPUs (Intel Xeon).", "DD-RSH-CAM relaxation, with a search for lower states, in our DFT code, 3 runs (84 atoms): 20 to 31 s each on one H200.", "HSE06 single point of a reference in our DFT code, 2 runs (2 to 4 atoms): 8 to 24 s each on 8 vCPUs (AMD EPYC).", "r²SCAN single point, with a search for lower states, in our DFT code, 4 runs (84 atoms): 31 to 78 s each on 8 vCPUs (AMD EPYC, Intel Xeon).", "r²SCAN single point of a reference in our DFT code, 2 runs (2 to 4 atoms): 3 to 4 s each on 8 vCPUs (AMD EPYC).", "G₀W₀ of the host in our DFT code (14 atoms): 8 s on 16 vCPUs (AMD EPYC).", "G₀W₀ of a doped supercell in our DFT code, 2 runs (84 atoms): 51 to 52 s each on 16 vCPUs (AMD EPYC)."]}